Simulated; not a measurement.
{"formula": "Sc4GaAl3", "space_group": "R-3m", "property": "orbital make-up of the electronic states", "method": {"name": "r²SCAN, with Löwdin's projections of the states", "program": "our DFT code", "known_error": "In our tests on 61 crystals, our DFT code and VASP agreed within 0.05 eV on a centre and 1 point on a share nine times in ten, but another choice of orbitals often changes a share by 10 to 60% of itself, and typically moves a centre by 0.1 eV, or by 0.3 for an early metal's d and 0.7 for a metal's p."}, "notes": ["Our DFT code projects the states on free atoms' orbitals, made orthogonal by Löwdin's method, and our own script averages over energy, so counts and shares are approximate.", "A shell's centre is the mean energy of the middle 80% of its filled states, over all its element's atoms, and its marks are the means around their 10% and 90% points. Its count includes its share of the bonds, so a formally empty shell has one too.", "Energies are from the Fermi level, and states are counted down to −17 eV. A shell may have gaps between its marks, so its centre is a mean and needn't be a level. Weight in a distant band can pull a mark far out, and the centre too.", "Densities of states are of both spins, and are converged to about 5%, except beside narrow peaks and in dips. Those at the Fermi level are averaged over about 0.1 eV, so beside a steep edge they take in its tail.", "The rest of the states lies in shells that aren't named, such as most elements' outer s, or in no orbital, as between the atoms. Most metals' empty p shells aren't projected on, so their neighbours' counts and shares take in part of that weight.", "The d shell of Sc is wide enough to take in part of the neighbours' states, so its weight in the filled states and at the Fermi level can be too high."], "values": {"filled_shells": {"Sc 3d": {"electrons_per_atom": 2.0, "centre_eV": -1.93, "lower_mark_eV": -5.1, "upper_mark_eV": -0.3}, "Ga 4s": {"electrons_per_atom": 1.2, "centre_eV": -6.87, "lower_mark_eV": -8.3, "upper_mark_eV": -4.0}, "Ga 4p": {"electrons_per_atom": 2.4, "centre_eV": -2.76, "lower_mark_eV": -5.8, "upper_mark_eV": -1.1}, "Al 3p": {"electrons_per_atom": 2.3, "centre_eV": -2.77, "lower_mark_eV": -6.1, "upper_mark_eV": -1.0}}, "states_at_the_fermi_level_per_eV_per_atom": 0.35, "mean_states_per_eV_per_atom_in_ranges_from_the_fermi_level": {"−1.5 to 0 eV": 0.47, "−0.3 to 0 eV": 0.39, "0 to 0.3 eV": 0.42, "0 to 1.5 eV": 1.08}, "shares_at_the_fermi_level_percent": {"Sc 3d": 72, "Al 3p": 11, "Ga 4p": 4, "Ga 4s": 1, "the rest": 12}, "states_at_the_fermi_level_per_eV_per_atom_of_its_element": {"Sc 3d": 0.51, "Ga 4s": 0.031, "Ga 4p": 0.1, "Al 3p": 0.1}}, "structure": {"cell": {"a": 4.757, "c": 23.302}, "sites": [["Sc", "6c", 0, 0, 0.1232], ["Sc", "6c", 0, 0, 0.3733], ["Ga", "3a", 0, 0, 0], ["Al", "3b", 0, 0, 0.5], ["Al", "6c", 0, 0, 0.2476]], "relaxed_in": "r²SCAN", "starting_structure": "a calculated one from the Alexandria database"}, "ground_state": {"method": "r²SCAN", "program": "our DFT code", "energy_above_hull_meV_per_atom": 34, "magnetic_order": "none"}, "notes_on_the_results": {"notes": ["Within 1.5 eV of the Fermi level the density of states, per eV and atom and averaged over about 0.1 eV, is highest (1.50) at +1.15 eV. Within 1.5 eV of the Fermi level it is lowest (0.31) at +0.05 eV."]}, "run_times": {"this_property": ["Our DFT code, r²SCAN single point with density of states (8 atoms, 9×9×9 k-mesh, 16×16×16 k-mesh for the density of states): 18 s on 16 vCPUs (AMD EPYC)."]}}